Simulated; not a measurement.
{"formula": "HfTi3Rh2", "space_group": "P4mm", "property": "Bader charges", "method": {"name": "r²SCAN, with Bader's analysis of an all-electron density by linearised augmented plane waves (LAPW), on the structure that was relaxed by PAW", "program": "The DFT code, after a first analysis in the DFT code", "known_error": "LAPW is used since a first analysis by PAW showed a very flat density between the atoms. There a small change of the density can create, remove or multiply the electrons outside the atoms, and the DFT code warns that even a small error or strain can change an atom's charge by over 1 e. We give no figure for LAPW's own error, and these values are for one functional, one volume and one k-mesh, and for its default basis. A larger basis can still change or remove a faint maximum."}, "notes": ["Sites are numbered by element in the order of the structure's list, and are given only where an element's atoms differ by 0.05 e or more.", "A Bader charge is not an oxidation state: in a salt it's usually smaller, and in an alloy it also counts how the atoms share the space.", "Our own script averages the atoms' charges, and gives any maximum of the density on a bond between two like atoms of a non-metal or metalloid to those atoms.", "Electrons between the atoms, as in an electride, count as an atom's unless the density has a maximum there.", "The values leave out spin–orbit coupling."], "structure": {"cell": {"a": 3.095, "c": 10.058}, "sites": [["Hf", "1a", 0, 0, 0], ["Ti", "1a", 0, 0, 0.3276], ["Ti", "1b", 0.5, 0.5, 0.4981], ["Ti", "1b", 0.5, 0.5, 0.8099], ["Rh", "1a", 0, 0, 0.6526], ["Rh", "1b", 0.5, 0.5, 0.1748]], "relaxed_in": "r²SCAN", "starting_structure": "a calculated one from the Open Quantum Materials Database"}, "values": {"mean_charges_e": {"Hf": 0.55, "Ti": 0.94, "Rh": -1.6}, "charges_of_unlike_sites_e": {"Ti1": 0.91, "Ti2": 0.91, "Ti3": 1.01}, "mean_basin_volumes_Å3": {"Hf": 17.4, "Ti": 11.8, "Rh": 21.3}, "electrons_outside_the_atoms_per_formula_unit": 0.18}, "ground_state": {"method": "r²SCAN", "program": "dft", "energy_above_hull_meV_per_atom": 21, "magnetic_order": "none"}, "notes_on_the_results": {"notes": ["The density has maxima away from the nuclei, whose 0.18 electrons per formula unit belong to no atom.", "Those maxima are faint: on the way to a nearby nucleus the density falls by at most 0.34%. The charges of a formula unit's atoms add up to the electrons outside the atoms, and so depend on them too.", "No other run in this record confirms LAPW's figures."]}, "run_times": {"this_property": ["r²SCAN single point with Bader charges (6 atoms, 968 k-points): 40 s on 4 vCPUs (AMD EPYC).", "r²SCAN all-electron LAPW single point with Bader charges (6 atoms, 968 k-points): 2.5 min on 4 vCPUs (Intel Xeon).", "Together these used 13 vCPU-minutes."]}}